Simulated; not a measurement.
{"formula": "ZrTi2N", "space_group": "Cmmm", "property": "surface energy and work function", "of": {"face": "(0 1 0)", "termination": "Ti, with ZrN at 1.36 Å beneath it as cut"}, "method": {"name": "r²SCAN on a slab", "program": "dft", "known_error": "In our r²SCAN tests, work functions were 0.2 eV too low on average and up to 0.7 (37 faces of 16 crystals), and five elements' mean surface energies within 21% of measurement; compounds' are untested."}, "notes": ["The surface stress is rough: in our test on one face of a metal, it went from 0.8 to 1.9 N/m with the mesh and the thickness.", "The cut breaks 28.0 Zr–Ti (3.26 Å) and 14.0 Ti–Ti (2.78 Å) bonds per nm², for the two new faces together.", "The slab is bare and stoichiometric. A learned potential (PET-OMat) chose its cut and starting positions, from which r²SCAN relaxed it. A reconstruction may have been missed, and no other thickness was tried."], "structure": {"cell": {"a": 4.665, "b": 8.489, "c": 3.058}, "sites": [["Zr", "2a", 0, 0, 0], ["Ti", "4j", 0, 0.3394, 0.5], ["N", "2b", 0.5, 0, 0]], "relaxed_in": "r²SCAN", "starting_structure": "a calculated one, made by putting other elements into a structure from the Materials Project or the Crystallography Open Database and relaxing it with the learned potential PET-OMat", "slab": {"atoms": 16, "thickness_A": 17.0, "surface_cell": {"a": 3.06, "b": 4.66, "gamma": 90.0}}}, "values": {"surface_energy_J_per_m2": 2.55, "work_function_eV": 3.52, "tensile_surface_stress_averaged_over_directions_N_per_m": 0.6, "outer_atoms_move_out_from_slab_middle_A": {"Ti": -0.05}}, "ground_state": {"method": "r²SCAN", "program": "dft", "energy_above_hull_meV_per_atom": 0, "magnetic_order": "none"}, "run_times": {"this_property": ["The learned potential PET-OMat, first guess at the structure, which DFT may not use (4 atoms): 9 s on 4 vCPUs (Intel Xeon).", "The learned potential PET-OMat, screening and relaxations of candidate slabs, 3 runs (at most 112 atoms): from 26 s (1 face) to 86 s (13 faces) on 16 vCPUs, summing to 2.5 min.", "r²SCAN relaxation in a fixed cell (28 atoms, 60 k-points, cell with vacuum, 4 steps): 24 s on 16 vCPUs (AMD EPYC).", "r²SCAN single point (28 atoms, 126 k-points, cell with vacuum): 28 s on 16 vCPUs (AMD EPYC 9R45).", "r²SCAN single point, 2 runs (4 atoms): 37 s (3,456 k-points) and 50 s (3,528 k-points) on 4 vCPUs.", "r²SCAN relaxation in a fixed cell, 3 runs (cell with vacuum, 5 steps): from 20 s (16 atoms, 96 k-points) to 66 s (32 atoms, 48 k-points) on 16 vCPUs (Intel Xeon), summing to 2.1 min.", "r²SCAN single point, 4 runs: from 13 s (8 atoms, 1,728 k-points) to 44 s (16 atoms, 216 k-points, cell with vacuum) on 16 vCPUs, summing to 1.9 min.", "r²SCAN single point (4 atoms, 3,456 k-points): 46 s on 4 vCPUs (Intel Xeon).", "Together these used 2.1 vCPU-hours.", "These runs were for 4 cuts of its faces together."]}}